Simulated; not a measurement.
{"step": "SiN* → N* + Si*", "face": "CoSi(100)", "about": "Part of a survey of atoms and small clusters of C, B, Si and P, some with N or O, which a precursor or co-reactant might leave in the thermal atomic layer deposition of CoSi on itself. The slab was cut from the crystal at rev-vdW-DF2's lattice (a = 4.419 Å), and is 7.5 Å thick, with its lowest 50% of atoms held and Co and Si outermost. In rev-vdW-DF2 it had the lowest surface energy, by only 1 to 3%, of 29 endings of 6 low-index faces that aren't polar, each in its smallest cell, at chemical potentials midway between those of the film's equilibria with its two neighbouring solids. In rev-vdW-DF2's tests of this slab with Cl, CO and an adatom, a finer k-mesh than the energies' moved an energy of adsorption by up to 0.008 eV (0.5%), a wider cell (where the site was the same) by 0.005 eV (0.3%), and more held layers by 0.01 eV (0.7%), where the percentages are of those energies' mean size. The clean slab has no moment in rev-vdW-DF2, but r²SCAN+rVV10 has a magnetic state that is 20 meV an atom lower, which isn't used.", "method": "Plane-wave PAW DFT in our DFT code. rev-vdW-DF2 made the structures and vibrations, from starts that learned potentials proposed, and r²SCAN+rVV10, optB88-vdW and RPBE are single points on those structures. optB88-vdW is close kin to rev-vdW-DF2, so their agreement shows little, and RPBE has no dispersion, so it binds large fragments too weakly. A star marks what is adsorbed. Each fragment is alone in its cell on a clean face, where a film that grows is crowded and rough. Energies are electronic, with no zero-point energy unless they say so. The slab is Co48Si48, with its lowest 48 atoms held, in a cell of 1.17 nm² by 22.5 Å, with a dipole correction. Its k-mesh is 2×2 shifted for structures and 3×3 for energies, which are extrapolated from a Gaussian smearing of 0.2 eV. Each energy had a search for lower electronic states. rev-vdW-DF2's also tested for a magnet, and the other methods have spin only where it found one. Wavenumbers are with the slab held still, so by the reduced mass the stretch of a bond to one of its atoms is too low, by up to about half where that atom is much the lighter. Reactants and products are each at their lowest found, and apart, from runs that aren't among those timed here. Atoms count as bonded within 1.22 times the sum of their covalent radii plus 0.1 Å, and hollows of different stacking aren't told apart.", "search": "The learned potential PET-MAD began 18 scans and 40 guesses with the bonds half made, and refined the lowest, which it also tried at 24 other places. Another learned potential climbed from 32 copies of the lowest tops. DFT tried 2 of the lowest paths, and a lower one may exist. Moves between sites and conformers are taken to be faster than the step. One calculator jumped between all these structures, which is the likely cause of any warning on its trajectory's energy.", "known_errors": ["Against 15 barriers of small molecules on Ru, Rh, Ir and NiAl, derived from measurements (three are those of functionals that match molecular beams, one of them RPBE), the mean absolute error was 0.41 eV (46% of the mean size) in rev-vdW-DF2, 0.50 (55%) in r²SCAN+rVV10, 0.35 (39%) in optB88-vdW and 0.16 (18%) in RPBE. On average rev-vdW-DF2 put the 7 from the gas 0.56 eV (77%) too low, the 5 splittings on the surface 0.29 eV (31%) too low and the 3 recombinations 0.28 eV (22%) too high. In rev-vdW-DF2, 29 differences between them of over 0.2 eV (0.87 on average) were 58% off, and 86% had the right sign. So rev-vdW-DF2 missed our pass mark (0.2 eV and 25%, with differences under 50% off and 85% right in sign). RPBE met it. Trends between faces are barely tested. No measured case had a halogen, a precursor or a large ligand, or was on Mo or a silicide.", "No measured case had B, Si, P, a bare cluster or a C–C scission, and the error in an energy of formation grows with each atom.", "A random 162 steps were searched again on PET-MAD alone, about three times as hard and from another seed. In rev-vdW-DF2 its top was over 0.1 eV lower (about 14% of a typical barrier) in 24, and that much higher in 11. Only 10 of the lower ones were converged saddles that lead to the products, and those were at most 0.5 eV lower.", "As a test of the program alone, VASP made r²SCAN+rVV10 single points on the same structures for 1099 steps of smaller fragments without spin. Its barriers differed from our DFT code's by a mean 0.004 eV (0.6% of their mean size), and by at most 0.03."], "outcome": "The top is a saddle that was converged on DFT's forces, with a negative curvature along its mode. DFT relaxations from its two sides gave the structures before and after it. Those could stop at 0.05 eV/Å, so either may be a shelf and no true minimum.", "top_above_the_reactants_eV": {"rev-vdW-DF2": 0.96, "r²SCAN+rVV10": 0.97, "optB88-vdW": 0.92, "RPBE": 1.03, "range": "0.11 eV, 11% of their mean size (0.05 eV without RPBE)"}, "reaction_energy_eV": {"rev-vdW-DF2": 0.57, "r²SCAN+rVV10": 0.45, "optB88-vdW": 0.54, "RPBE": 0.48, "range": "0.12 eV, 24% of their mean size (0.12 eV without RPBE)", "signs": "agree"}, "rates": {"about": "By transition-state theory, at kT/h over the highest in free energy of the top and the two sides, with no tunnelling, diffusion or count of equivalent paths. Where two fragments meet, a constant is per site, and is to be multiplied by both coverages. The adsorbate's atoms vibrate harmonically on a rigid slab, with imaginary modes and those under 50 cm⁻¹ raised to that, which understates the entropy of what is loosely bound.", "°C": [200, 300, 400], "forward": {"rev-vdW-DF2_zero_point_change_to_the_top_eV": -0.02, "rev-vdW-DF2_prefactor_over_the_top_at_300_°C_per_s": "5.1e+12", "log10_rate_constant_per_s": {"rev-vdW-DF2": [2.6, 4.4, 5.7], "r²SCAN+rVV10": [2.6, 4.4, 5.6], "optB88-vdW": [3.1, 4.8, 6.0], "RPBE": [1.9, 3.8, 5.2], "range": [1.2, 1.0, 0.8], "range_without_RPBE": [0.5, 0.4, 0.4]}}, "backward": {"rev-vdW-DF2_zero_point_change_to_the_top_eV": -0.01, "rev-vdW-DF2_prefactor_over_the_top_at_300_°C_per_s": "2.8e+12", "log10_rate_constant_per_s": {"rev-vdW-DF2": [8.4, 9.1, 9.6], "r²SCAN+rVV10": [7.0, 8.0, 8.7], "optB88-vdW": [8.4, 9.1, 9.6], "RPBE": [6.7, 7.7, 8.5], "range": [1.7, 1.4, 1.1], "range_without_RPBE": [1.4, 1.1, 0.9]}}}, "in_rev-vdW-DF2": {"apart": {"SiN*": "N to 2 Co and 1 Si; Si to 2 Co and 3 Si", "N*": "N to 1 Co and 2 Si", "Si*": "Si to 3 Co and 2 Si"}, "along_the_path": {"before": {"eV_against_the_top_on_the_structures_mesh": -0.6, "parting_N1–Si2_Å": 1.86, "bonded": "N to 2 Co and 2 Si; Si to 2 Co and 2 Si"}, "top": {"eV_against_the_top_on_the_structures_mesh": 0.0, "parting_N1–Si2_Å": 2.97, "bonded": "N to 1 Co and 2 Si; Si to 2 Co and 1 Si"}, "after": {"eV_against_the_top_on_the_structures_mesh": -0.04, "parting_N1–Si2_Å": 3.17, "bonded": "N to 1 Co and 2 Si; Si to 2 Co and 3 Si"}}, "at_the_top": {"bonds_to_the_slab_Å": {"N1–Si(s)": [1.74, 1.79], "N1–Co(s)": [1.92], "Si2–Co(s)": [2.3, 2.38], "Si2–Si(s)": [2.36]}, "bader_charge_e": -1.57, "bader_charges_e": {"N1": -1.85, "Si2": 0.28}, "work_function_eV": {"clean": 4.79, "with_it": 4.97}, "d_band_centre_of_the_bonded_atoms_when_clean_eV": -1.15, "largest_move_of_a_slab_atom_Å": 0.26, "wavenumbers_cm-1": "118 160 296 313 467 666", "structure_Å": "N1 0.00 0.00 0.64; Si2 -2.86 -0.30 1.39; Si(s) 0.00 -1.31 -0.59; Si(s) -0.54 1.55 0.07; Co(s) 1.76 0.30 -0.06; Co(s) -2.16 -0.31 -0.89; Si(s) -3.76 -1.97 -0.02; Co(s) -4.58 0.30 -0.02"}}, "doubts": ["Some of these results are doubtful; see the notes after them."], "notes_on_the_results": {"doubts": ["N* has a moment, but r²SCAN+rVV10 would make the whole slab a magnet. So that method ran without spin, and its energy includes rev-vdW-DF2's change with spin, of -0.01 eV.", "On a rigid slab the saddle has no imaginary mode, so its lowest one is left out of the rates."]}, "run_times": ["a search for a fragment's poses with the learned potential PET-MAD (98 atoms): 279 s on 16 vCPUs (Intel Xeon).", "a search for a step's saddles with the learned potential PET-MAD (98 atoms): 456 s on 16 vCPUs (Intel Xeon).", "rev-vdW-DF2 search for a saddle and its ends in our DFT code, with the learned potential PET-MAD choosing the steps (98 atoms): 976 s on 16 vCPUs (Intel Xeon).", "rev-vdW-DF2 relaxation of a slab in our DFT code (96 atoms): 26 s on 16 vCPUs (AMD EPYC).", "rev-vdW-DF2 single point on a slab in our DFT code, with a search for lower electronic states, 3 runs (96 to 98 atoms): 20 to 1,078 s each on 16 vCPUs (AMD EPYC, Intel Xeon).", "r²SCAN+rVV10 single point on a slab in our DFT code, with a search for lower electronic states, 2 runs (96 to 98 atoms): 140 to 437 s each on 16 vCPUs (AMD EPYC, Intel Xeon).", "optB88-vdW single point on a slab in our DFT code, with a search for lower electronic states, 2 runs (96 to 98 atoms): 38 to 45 s each on 16 vCPUs (AMD EPYC).", "RPBE single point on a slab in our DFT code, with a search for lower electronic states, 2 runs (96 to 98 atoms): 33 to 43 s each on 16 vCPUs (AMD EPYC).", "searches for saddles and their ends with a learned potential, and not DFT (98 atoms): 17 s on one shared H100.", "rev-vdW-DF2 force constants of an adsorbate by finite differences in our DFT code (98 atoms): 190 s on 16 vCPUs (AMD EPYC)."]}